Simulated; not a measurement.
{"material": "amorphous SiO₂/largely crystalline HfO₂ with an oxide layer of 75% V and 25% Mg", "family": "dipole layers between amorphous silica and largely crystalline hafnia", "design": {"dopant": "Mg", "codopant": "V", "share": 75}, "added_cations_1e14_per_cm2": {"Mg": 1.81, "V": 5.44}, "method": "Learned potentials made this structure. NEP89 quenched the two films, and PET-MAD relaxed them, and then, with every mass set to 25 u, melted the middle of the stack at 5000 K, held it at 3200 K for 4.5 ps, cooled it to 1400 K in 9 ps and then to 100 K, and relaxed it. r²SCAN at 500 eV (PAW, Γ point, dipole correction) then relaxed it for up to 12 steps, towards 0.12 eV/Å. Atoms tagged 0 stayed where the potentials put them, and those tagged 2 moved as one body. The undoped stacks' and crystalline oxides' values were calculated beforehand in the DFT code, with the same PAW files. A threshold shift is the vacuum step of a blank, which is the same stack with a layer of HfO₂, less this stack's.", "check_against_measurements": "This method missed its check: for six elements, differences between mean shifts were 0.32 V off, where 0.25 was allowed and predicting no change gives 0.44. That supports a large change's direction, and not its size. The other quantities are unchecked. No measured shift was compared for V.", "limits": "There is no silicon channel, gate metal or fixed charge, and the layer was put at the interface by hand. The potentials have no explicit long-range electrostatics. PET-MAD's energies favour large dipoles more than r²SCAN's do, so it probably exaggerates differences between layers. The slab's free faces can set its gap. The melt's height is fixed by an assumed volume for each oxide, which the added thickness mostly repeats.", "note": "This is one small glass. Its step scatters from glass to glass by 0.6 to 1.2 V, depending on the layer, so only the mean of many is a prediction. A state's shares are as the DFT code divides it among the atoms, and another division would give other shares.", "zero_of_the_shifts": "The blank only adds HfO₂ to HfO₂, which should shift nothing, yet its vacuum step lies 0.26 ± 0.05 V from that of the stack with no layer, for an unknown cause. So the zero of these shifts is unsure by about that much, and those from the blank were mostly more negative than the measured ones. This layer's mean shift is negative from the blank and positive from the stack with no layer, so the calculation doesn't show which way it moves a threshold.", "threshold_shift_of_all_cells_V": {"mean": -0.154, "standard_error": 0.07, "cells": 122, "mean_from_the_stack_with_no_layer": 0.121}, "r2SCAN": {"vacuum_step_hafnia_less_silica_eV": -1.551, "slab_gap_eV": 2.055, "highest_filled_state_shares": {"O": 0.94, "Si": 0.04, "Hf": 0.0, "V": 0.01, "Mg": 0.01}, "lowest_empty_state_shares": {"O": 0.27, "Si": 0.0, "Hf": 0.03, "V": 0.69, "Mg": 0.0}, "threshold_shift_V": -0.226, "largest_force_left_eV_per_angstrom": 0.085, "dopants": {"Mg": {"effective_coordination_number": 4.3, "oxygen_bond_angstrom": 1.981, "share_of_its_oxygens_on_Si": 0.44, "share_of_its_oxygens_on_Hf": 0.33}, "V": {"effective_coordination_number": 3.79, "oxygen_bond_angstrom": 1.711, "share_of_its_oxygens_on_Si": 0.43, "share_of_its_oxygens_on_Hf": 0.3}}, "Si_O_Si_bridges": 37, "oxygens_on_one_Si": 23, "O_O_bonds": 0}, "structure_from_the_learned_potentials": {"cell_angstrom": [10.5, 10.5, 30.0], "elements": "O O Si O Si Si Si O O O O Si O O O O O O O Si O Si O Si O Si Si O O Si O Si O O O O O Si O O Si O Si Si O O Si O O O O Si Si O O O Si O Si O O O O O O O O Si O Si Si O O O O O Hf O O Hf Hf Hf O O Hf O O O O O Hf O O Hf Hf Hf Hf O O O O O Hf O Hf O O O Hf O O O O O O O Hf Hf Hf Hf Hf O Hf Hf O O O O O O Hf O O Hf O O O Hf O O Hf O O O O O O O O O O V Mg O V O O O O O O V O V V O O Mg V", "tags": "1010111001001001011010101001001001000011101110100000010011100111011000101121211111112112222112121211112112212112222211111121211111112111122111111111111111111111111111111", "positions_angstrom": [[3.752, 1.35, 10.102], [4.858, 1.587, 7.724], [4.781, 6.595, 9.635], [4.294, 5.002, 6.802], [8.744, 2.484, 12.406], [3.637, 5.82, 14.851], [2.123, 2.065, 17.1], [9.667, 4.363, 6.206], [8.791, 8.791, 8.35], [9.971, 3.173, 13.138], [9.619, 6.216, 7.87], [8.195, 3.984, 6.827], [3.795, 5.628, 10.563], [8.882, 0.385, 5.255], [7.023, 5.058, 6.471], [8.785, 3.048, 10.898], [2.601, 3.229, 5.99], [4.542, 3.431, 11.851], [8.884, 0.899, 12.401], [2.325, 1.642, 6.091], [0.012, 10.454, 15.522], [7.65, 1.052, 6.101], [0.046, 6.777, 12.725], [9.894, 7.629, 8.606], [4.815, 6.924, 14.769], [5.708, 5.776, 7.059], [1.197, 8.036, 6.33], [0.541, 5.096, 14.639], [0.794, 8.129, 7.928], [0.125, 5.529, 6.776], [5.742, 7.255, 10.797], [8.999, 10.402, 8.355], [2.305, 1.253, 7.694], [8.857, 3.361, 15.776], [0.942, 1.291, 5.348], [7.701, 0.554, 7.653], [5.988, 5.991, 8.646], [3.509, 1.893, 8.601], [8.203, 6.974, 11.56], [3.354, 5.233, 13.374], [3.415, 4.63, 11.819], [0.524, 9.231, 5.478], [6.833, 6.173, 11.486], [10.058, 6.3, 14.202], [4.579, 9.61, 15.376], [8.339, 3.732, 8.424], [7.4, 0.468, 16.853], [3.242, 3.494, 8.61], [4.696, 9.592, 7.167], [5.389, 7.23, 6.397], [7.774, 2.646, 6.048], [4.857, 0.524, 6.466], [4.173, 8.086, 7.074], [7.024, 4.871, 10.571], [3.883, 7.493, 8.568], [3.593, 0.827, 5.482], [7.647, 3.553, 9.894], [1.973, 3.924, 11.863], [9.703, 7.544, 11.585], [1.544, 5.079, 7.436], [6.196, 0.616, 5.567], [6.428, 2.436, 10.006], [7.314, 9.734, 10.969], [10.292, 7.276, 10.118], [0.556, 6.672, 5.709], [9.347, 0.387, 9.846], [1.116, 2.731, 15.907], [10.387, 0.167, 5.835], [2.803, 8.039, 6.214], [2.924, 4.26, 7.205], [8.759, 10.268, 11.249], [10.269, 0.291, 7.445], [0.503, 1.214, 20.706], [8.499, 0.873, 21.92], [6.09, 4.538, 22.921], [1.498, 1.115, 18.296], [1.816, 6.285, 23.898], [5.006, 6.306, 21.476], [10.109, 7.552, 15.246], [1.834, 6.152, 20.115], [7.033, 6.23, 18.074], [9.534, 8.901, 16.511], [2.118, 9.253, 14.239], [8.48, 8.055, 21.937], [9.501, 1.036, 23.676], [8.446, 4.629, 21.993], [10.305, 9.623, 19.644], [6.089, 1.038, 22.929], [8.287, 2.786, 24.023], [3.145, 8.036, 23.86], [6.978, 6.29, 22.303], [3.653, 9.798, 18.548], [9.997, 2.855, 18.912], [1.816, 9.782, 23.902], [3.95, 8.006, 21.999], [6.979, 2.787, 22.304], [1.599, 2.704, 20.005], [8.285, 6.28, 24.018], [7.714, 6.23, 20.195], [6.218, 5.743, 12.905], [5.703, 4.775, 18.217], [3.235, 4.476, 20.008], [9.503, 4.536, 23.663], [2.62, 8.054, 20.314], [1.232, 3.443, 13.688], [3.141, 1.034, 23.849], [0.064, 2.778, 22.96], [3.12, 1.211, 20.24], [6.979, 9.788, 22.306], [10.444, 6.714, 19.915], [2.578, 6.2, 22.029], [8.284, 9.782, 24.029], [0.063, 6.284, 22.962], [0.063, 9.782, 22.971], [6.088, 8.038, 22.93], [0.776, 4.531, 24.736], [4.118, 4.502, 22.016], [4.03, 1.098, 22.037], [1.971, 10.082, 19.754], [9.116, 4.502, 20.052], [3.864, 4.328, 17.944], [2.743, 6.302, 18.154], [9.501, 8.036, 23.672], [10.238, 3.865, 17.124], [3.143, 4.538, 23.848], [5.749, 7.6, 18.788], [2.597, 2.841, 22.042], [2.602, 9.864, 22.018], [7.884, 9.758, 15.91], [3.764, 2.351, 17.393], [5.514, 9.408, 19.224], [5.02, 9.73, 21.252], [0.776, 1.036, 24.745], [9.156, 1.068, 19.877], [8.562, 7.908, 18.014], [1.762, 3.562, 18.048], [6.984, 6.762, 16.136], [1.815, 2.783, 23.896], [0.774, 8.03, 24.743], [7.45, 9.756, 20.2], [9.045, 8.114, 19.935], [5.093, 2.79, 21.442], [7.939, 2.783, 20.414], [8.689, 4.92, 18.105], [2.579, 0.746, 16.038], [9.756, 9.122, 11.85], [4.286, 8.734, 12.876], [1.06, 8.397, 17.421], [7.416, 2.868, 13.274], [6.327, 4.322, 15.279], [6.775, 1.667, 15.924], [1.489, 0.24, 14.774], [4.298, 0.405, 16.936], [0.458, 5.78, 17.13], [1.654, 6.918, 16.932], [8.602, 0.727, 17.906], [2.528, 7.009, 15.324], [0.621, 4.425, 20.595], [1.578, 1.411, 13.55], [8.501, 5.855, 14.162], [3.561, 4.72, 15.977], [5.102, 1.974, 11.081], [5.445, 0.831, 12.155], [3.805, 8.542, 14.426], [6.879, 6.629, 14.407], [6.978, 8.128, 13.771], [6.066, 0.086, 17.714], [6.047, 9.165, 12.181], [7.336, 3.099, 15.039]]}, "structure_after_r2SCAN": {"cell_angstrom": [10.5, 10.5, 30.0], "elements": "O O Si O Si Si Si O O O O Si O O O O O O O Si O Si O Si O Si Si O O Si O Si O O O O O Si O O Si O Si Si O O Si O O O O Si Si O O O Si O Si O O O O O O O O Si O Si Si O O O O O Hf O O Hf Hf Hf O O Hf O O O O O Hf O O Hf Hf Hf Hf O O O O O Hf O Hf O O O Hf O O O O O O O Hf Hf Hf Hf Hf O Hf Hf O O O O O O Hf O O Hf O O O Hf O O Hf O O O O O O O O O O V Mg O V O O O O O O V O V V O O Mg V", "tags": "1010111001001001011010101001001001000011101110100000010011100111011000101121211111112112222112121211112112212112222211111121211111112111122111111111111111111111111111111", "positions_angstrom": [[3.822, 1.482, 10.146], [4.858, 1.587, 7.724], [4.855, 6.698, 9.629], [4.294, 5.002, 6.802], [8.9, 2.69, 12.443], [3.896, 6.239, 14.882], [2.404, 2.614, 17.197], [9.667, 4.363, 6.206], [8.791, 8.791, 8.35], [10.142, 3.387, 13.152], [9.619, 6.216, 7.87], [8.195, 3.984, 6.827], [3.872, 5.814, 10.605], [8.882, 0.385, 5.255], [7.023, 5.058, 6.471], [8.851, 3.176, 10.91], [2.601, 3.229, 5.99], [4.576, 3.672, 11.936], [9.052, 1.098, 12.431], [2.325, 1.642, 6.091], [0.254, 10.944, 15.568], [7.65, 1.052, 6.101], [0.206, 7.005, 12.699], [9.894, 7.629, 8.606], [5.088, 7.334, 14.876], [5.708, 5.776, 7.059], [1.197, 8.036, 6.33], [0.654, 5.463, 14.752], [0.794, 8.129, 7.928], [0.125, 5.529, 6.776], [5.852, 7.42, 10.684], [8.999, 10.402, 8.355], [2.305, 1.253, 7.694], [9.089, 3.877, 15.858], [0.942, 1.291, 5.348], [7.701, 0.554, 7.653], [5.988, 5.991, 8.646], [3.509, 1.893, 8.601], [8.303, 7.322, 11.626], [3.6, 5.646, 13.418], [3.524, 4.938, 11.922], [0.524, 9.231, 5.478], [6.96, 6.488, 11.478], [10.21, 6.653, 14.201], [4.86, 10.049, 15.484], [8.339, 3.732, 8.424], [7.693, 1.081, 16.961], [3.242, 3.494, 8.61], [4.696, 9.592, 7.167], [5.389, 7.23, 6.397], [7.774, 2.646, 6.048], [4.857, 0.524, 6.466], [4.173, 8.086, 7.074], [7.285, 5.153, 10.619], [3.883, 7.493, 8.568], [3.593, 0.827, 5.482], [7.725, 3.763, 9.936], [2.057, 4.315, 12.025], [9.839, 7.754, 11.563], [1.544, 5.079, 7.436], [6.196, 0.616, 5.567], [6.397, 2.771, 10.058], [7.424, 9.959, 11.112], [10.335, 7.312, 10.109], [0.556, 6.672, 5.709], [9.378, 0.497, 9.798], [1.361, 3.199, 15.995], [10.387, 0.167, 5.835], [2.803, 8.039, 6.214], [2.924, 4.26, 7.205], [8.899, 10.467, 11.264], [10.269, 0.291, 7.445], [0.832, 1.859, 20.824], [8.831, 1.514, 21.977], [6.435, 5.186, 22.982], [1.768, 1.708, 18.415], [2.16, 6.932, 23.959], [5.355, 6.954, 21.535], [10.257, 7.981, 15.132], [2.162, 6.792, 20.182], [7.34, 6.817, 18.136], [9.759, 9.327, 16.422], [2.407, 9.721, 14.394], [8.832, 8.686, 21.992], [9.845, 1.684, 23.737], [8.794, 5.287, 22.055], [10.64, 10.252, 19.729], [6.433, 1.686, 22.989], [8.631, 3.434, 24.084], [3.489, 8.684, 23.92], [7.323, 6.938, 22.364], [3.952, 10.408, 18.649], [10.332, 3.492, 19.014], [2.16, 10.43, 23.962], [4.292, 8.643, 22.076], [7.323, 3.435, 22.364], [1.923, 3.336, 20.094], [8.629, 6.928, 24.079], [8.039, 6.865, 20.242], [6.368, 6.168, 12.939], [5.996, 5.379, 18.245], [3.559, 5.102, 20.063], [9.847, 5.184, 23.724], [2.946, 8.681, 20.389], [1.338, 3.794, 13.804], [3.485, 1.682, 23.91], [0.408, 3.426, 23.021], [3.459, 1.865, 20.303], [7.323, 10.436, 22.367], [10.775, 7.348, 19.957], [2.927, 6.842, 22.094], [8.628, 10.43, 24.09], [0.407, 6.931, 23.023], [0.407, 10.43, 23.032], [6.432, 8.686, 22.991], [1.12, 5.179, 24.797], [4.459, 5.147, 22.08], [4.376, 1.751, 22.098], [2.294, 10.715, 19.87], [9.464, 5.156, 20.121], [4.161, 4.878, 18.009], [3.028, 6.895, 18.191], [9.845, 8.684, 23.733], [10.499, 4.428, 17.17], [3.487, 5.186, 23.909], [6.079, 8.232, 18.802], [2.946, 3.492, 22.108], [2.94, 10.508, 22.084], [8.153, 10.363, 16.018], [4.053, 2.89, 17.472], [5.813, 10.016, 19.308], [5.351, 10.376, 21.338], [1.12, 1.684, 24.806], [9.5, 1.72, 19.948], [8.896, 8.485, 18.05], [2.065, 4.145, 18.089], [7.333, 7.223, 16.17], [2.159, 3.431, 23.957], [1.119, 8.678, 24.804], [7.762, 10.346, 20.264], [9.366, 8.756, 19.973], [5.44, 3.437, 21.502], [8.273, 3.436, 20.496], [9.003, 5.512, 18.164], [2.842, 1.242, 16.183], [9.969, 9.338, 11.763], [4.54, 9.129, 12.998], [1.296, 8.944, 17.304], [7.624, 3.151, 13.358], [6.532, 4.821, 15.26], [7.006, 2.238, 16.013], [1.778, 0.706, 14.912], [4.597, 0.95, 17.004], [0.725, 6.346, 17.136], [1.941, 7.452, 16.948], [8.856, 1.45, 18.004], [2.777, 7.441, 15.313], [0.96, 5.072, 20.676], [1.914, 1.832, 13.656], [8.665, 6.175, 14.163], [3.804, 5.186, 16.045], [5.11, 2.243, 11.116], [5.582, 1.207, 12.257], [4.07, 8.966, 14.551], [7.097, 7.026, 14.448], [7.252, 8.55, 13.884], [6.362, 0.68, 17.811], [6.312, 9.809, 12.568], [7.584, 3.614, 15.078]]}, "run_times": ["melt and quench of 2 cells with the learned potential PET-MAD, 64 runs (169 atoms): 4,422 to 5,879 s each on 4 vCPUs (AMD EPYC).", "r²SCAN relaxation, 128 runs (169 atoms): 109 to 1,428 s each on 16 vCPUs (AMD EPYC, Intel Xeon).", "HSE06 single point, 4 runs (169 atoms): 686 to 1,022 s each on 16 vCPUs (AMD EPYC)."]}